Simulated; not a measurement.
{"defect": "a vacancy of O", "passivant": "2 H", "place": "0.0 Å into the Si from interface 1, the upper (001) face of Si under SiO₂", "stack": "HfO₂/SiO₂ on Si(001) (model 2)", "series": ["the passivants of one O vacancy (at O99, a vacancy of O) in a stack of HfO₂/SiO₂ on Si(001) (model 2), by the passivant"], "model": "The clean cell has 289 atoms and is 10.9 × 10.9 Å in the plane. It repeats 16 Å of Si, 6 Å of amorphous SiO₂, 11 Å of amorphous HfO₂ and 6 Å of amorphous SiO₂, with no vacuum. The cell is a periodic stack of 16 Å of Si(001), at its own r²SCAN lattice in the plane, and 11 Å of amorphous HfO₂, of about 9.3 g/cm³, with 6 Å of amorphous SiO₂ between them on each side. The channel's two faces have 24 Si–O and 4 Si–H bonds, and 2 Si–Si between their own atoms. The film has just enough oxygen to close every shell. The learned potentials NEP89 and PET-MAD melted the film and cooled it over about 160 ps, with restraints that kept the faces' chosen bonds, the layers and a small dipole, and kept it from crystallising. It was chosen from several such quenches for a clean gap and a weak field in the channel, in r²SCAN. r²SCAN made and undid 48 defects in it, to let it settle, and relaxed its atoms and its period. A real interface has many local structures, and this is only one model. The disorder of so small a cell leaves a built-in field of about 0.6 V/nm in the film, in HSE06, which shifts its levels with depth.", "method": "Plane-wave PAW DFT in our DFT code, with waves that fade out about a cutoff of 510 eV and end at 561, the one k-point (¼, ¼, ¼) and 0.01 eV of Gaussian smearing. The meta-GGA r²SCAN and the screened hybrid HSE06 each relaxed all the atoms, at a fixed lattice. The learned potential PET-MAD, which knows no charge, relaxed 44 starts of the bare defect and 54 with the passivant, and proposed their forms. Rough neutral single points, and then the relaxed states' orbitals, suggested which charges could be stable with the Fermi level between about -1.6 and 2.7 eV on HSE06's scale below. No charge past ±4 was tried, nor past ±2 in a cell that differs from the clean one only by an O atom or an added H. r²SCAN relaxed the likeliest forms, and any that were built by rule, with the charge +2, +1 or 0 when bare and +2, +1 or 0 with the passivant. In each charge that the bare defect or the passivated one held, it also relaxed any new form among the lowest two that another learned potential found from those forms and 32 or more distortions. For the bare and the passivated defect that search had two rounds, whose starts and forms are counted together, repeats included. The second had more and other distortions, and handed up to twice as many forms to r²SCAN. HSE06 relaxed the lowest of them, and further starts. Each charge's lowest state was then solved again with a free spin and a search for lower electronic states. A charge counts only if it stays at the defect, and its periodic images are removed by this study's own solution of Komsa and Pasquarello's model for layered dielectrics. The single points are only of the charges that HSE06 holds. So small a cell can't show a shallow level. A layer's band edges are calculated apart, in the same functional on a k-mesh, and lined up by the potential at its inner atoms. They are the bulk material's, and lack a thin layer's confinement, though a monolayer's are those of the lone sheet. A crystal's have r²SCAN's shift from spin–orbit coupling, which nothing else has, and a glass's lie in the tails of its bands. No energy has vibrations or temperature.", "known_errors": "Against 10 measured activation energies of H₂'s reaction with dangling bonds and of the H's loss, with zero-point terms, HSE06 was 0.35 eV off on average (16% of their size). That missed our marks, but beat predicting no change between like cases. The others' mean misses were: HISS 0.36 eV (17%), r²SCAN 0.39 eV (18%). At the Si and Ge of a channel, its barriers counted from H₂ in the gas were on average 0.33 eV too low (21%), and its energies to free an H atom 0.48 eV too high (18%). Some of the measured barriers count from H₂ dissolved in the oxide, which could move that first error by 0.1 eV (6%) either way. Those are all in Si, SiGe, SiC or SiO₂, and no other material's, passivant's or step's energy was checked. r²SCAN's anharmonic X–H stretches were on average 2.6% from 12 measured ones, some of them on free surfaces. That failed our check, as it did no better between like cases than predicting no change. Against 10 measured levels of dangling bonds at Si and SiC under SiO₂, HSE06 was 0.58 eV off on average (28% of the gap). That failed our check, as it did no better between like cases than predicting no change. On Si its +1/0 levels were on average 0.31 eV too low (28%), and its 0/−1 levels 0.13 eV too high (12%). On SiC those of a C adatom over a second-layer C, which may not be the measured centre, were 2.01 eV too high (62%). Against 46 measured levels of main-group defects in bulk crystals, placed in the middle of such stacks' channels, HSE06 gave a value for 43, and was 0.13 eV off on average (7% of the gap). That missed our marks, but beat predicting no change between like cases. Against 24 measured levels of transition metals placed likewise, HSE06 was 0.18 eV off on average (13% of the gap). That passed our check. Against 9 measured levels in insulators, which are less surely assigned, HSE06 gave a value for 7, and was 0.54 eV off on average (8% of the insulator's calculated gap), mostly too low. That missed our marks, but beat predicting no change between like cases. Against 36 measured valence offsets at insulators, HSE06 was 0.73 eV off on average (36% of their size), mostly too low. That missed our marks, but beat predicting no change between like cases. HSE06's isotropic hyperfine couplings were a median of 22% from 9 measured ones. That missed our marks, but beat predicting no change between like cases. This stack's HSE06 barrier for holes from Si into amorphous SiO₂, as a mean over its interfaces, is 0.63 eV (14%) under the median of 4 laboratories' measurements. This stack's HSE06 barrier for holes from amorphous HfO₂ into amorphous SiO₂, as a mean over its interfaces, is 0.32 eV (32%) under the median of 2 laboratories' measurements. This stack's HSE06 barrier for electrons from the valence edge of Si into amorphous SiO₂, as a mean over its interfaces, is 0.60 eV (14%) under the median of 2 laboratories' measurements. A 4×4 k-mesh moved r²SCAN's formation energies of seven defects by up to 0.03 eV (about 1%) in a stack on Si that is 12 Å wide, and a Si vacancy's by 0.18 eV (about 5%) in one of 11 Å. The search for forms had one round unless the method says two, and it can miss a lower one, above all in a glass. After one round, a harder search put some charge over 0.1 eV lower in r²SCAN in 18 of 70 random defects, by 0.55 eV on average (19% of those formation energies) and up to 1.3. After two, a third round did so in 8 of 50 others, by 0.47 eV on average (23% of those formation energies) and up to 1.0. A state with fewer than two unpaired electrons had our DFT code's light search for lower electronic states, and its standard one lowered none of 180 such states. In 139 defects, VASP's r²SCAN levels on the same structures differed by 0.02 eV on average (0.8% of the first layer's HSE06 gap). In 73 cases drawn at random, a wider search from another seed found a passivated form over 0.1 eV lower in r²SCAN for 21, by up to 3.44 eV (74% of its binding energy). In 69 cases, VASP's r²SCAN binding energy on the same structures differed by 0.03 eV on average (0.5%).", "notes": ["The lone interstitial: In HSE06's charge +1 it brings the new bonds Si39–H290 and Si47–H290. In HSE06's charge −1 it brings the new bond Si57–H290.", "Bare: Other charges were tried only in r²SCAN, which gave none that HSE06 took up. This cell can't show a shallow level.", "With the passivant: At a level outside the gap of Si, one of the two charges would in time give its carrier to those bands. It stays at the defect here, since this thin cell's gap is wider or its own atoms hold it."], "conventions": "Edges, levels and orbitals count from each functional's own valence edge of Si, where that layer comes nearest to the bare defect, though a lone interstitial inside that layer counts from the edge at its own place. A built-in field makes that edge vary with depth, which moves any energy that changes the charge. A binding energy is what it takes to remove the passivant, and a reaction energy is negative where passivation gives energy off. An energy at an edge or at mid-gap has the Fermi level there in Si, and each defect in its lowest held charge. Atoms keep their numbers in the clean stack, added ones follow those, and z runs across the layers. Each near atom is at its periodic image nearest the defect, so a bond may cross the cell's edge. An IAO charge is an atom's charge in our DFT code's intrinsic atomic orbitals.", "band_edges_eV": {"HSE06": {"Si": {"valence": 0.0, "conduction": 1.13}, "amorphous SiO₂": {"valence": -3.96, "conduction": 3.52}, "amorphous HfO₂": {"valence": -3.32, "conduction": 2.24}}, "HISS": {"Si": {"valence": 0.0, "conduction": 1.41}, "amorphous SiO₂": {"valence": -4.47, "conduction": 4.07}, "amorphous HfO₂": {"valence": -3.77, "conduction": 2.59}}, "TASK": {"Si": {"valence": 0.0, "conduction": 1.0}, "amorphous SiO₂": {"valence": -3.73, "conduction": 4.77}, "amorphous HfO₂": {"valence": -3.05, "conduction": 2.27}}, "r²SCAN": {"Si": {"valence": 0.0, "conduction": 0.76}, "amorphous SiO₂": {"valence": -3.35, "conduction": 3.01}, "amorphous HfO₂": {"valence": -2.78, "conduction": 1.67}}, "G₀W₀ from HSE06, in the bulk crystal, on HSE06's scale, with no like correction to the defect's levels": {"known_error": "G₀W₀'s edges aren't shown to be better than the hybrids'. It has no vertex terms or vibrations, its gap of Si is 1.41 eV, or 26% over the 1.12 measured at room temperature, and a start from r²SCAN made seven crystals' gaps 6 to 15% narrower.", "Si": {"valence": -0.55, "conduction": 0.86}}}, "binding_energy_eV": {"against 2 free H atoms": {"with both in charge 0": {"HSE06": 4.74, "HISS": 4.92, "r²SCAN": 4.93}, "at the valence edge": {"HSE06": 4.74, "HISS": 4.92, "r²SCAN": 4.93}, "at mid-gap": {"HSE06": 4.74, "HISS": 4.92, "r²SCAN": 4.93}, "at the conduction edge": {"HSE06": 4.74, "HISS": 4.92, "r²SCAN": 4.93}}, "against 2 separate atoms of interstitial H, as found at one place 6.5 Å into the Si": {"at the valence edge, where HSE06 gives that the charge +1": {"HSE06": 1.95, "r²SCAN": 2.36}, "at mid-gap, where HSE06 gives that the charge +1": {"HSE06": 3.08, "r²SCAN": 3.12}, "at the conduction edge, where HSE06 gives that the charge −1": {"HSE06": 2.68, "r²SCAN": 2.99}}}, "reaction_energy_at_mid-gap_eV": {"exchanging atoms with H₂ molecules": {"HSE06": -0.21, "HISS": -0.4, "r²SCAN": -0.26}}, "effect on the gap of Si": {"bare, it is neutral across the gap; with the passivant, it is neutral across the gap": ["HSE06", "HISS", "TASK", "r²SCAN"]}, "lowest_held_charges_as_the_Fermi_level_rises_through_that_gap": {"bare": {"HSE06": ["0"], "HISS": ["0"], "TASK": ["0"], "r²SCAN": ["0"]}, "passivated": {"HSE06": ["0"], "HISS": ["0"], "TASK": ["0"], "r²SCAN": ["0"]}}, "charge_transition_levels_eV": {"bare": "No deep level was found.", "passivated": {"+2/+1, which are never the lowest together in HSE06": {"HSE06": 0.51, "HISS": 0.62, "TASK": 0.26, "r²SCAN": 0.21}, "+2/0": {"HSE06": -0.38, "HISS": -0.28, "TASK": -0.58, "r²SCAN": -0.57}, "+1/0, which are never the lowest together in HSE06": {"HSE06": -1.27, "HISS": -1.19, "TASK": -1.42, "r²SCAN": -1.36}}}, "agreement_of_the_functionals": {"spread_of_the_binding_energy_at_mid-gap": "0.19 eV, or 4% of HSE06's binding energy", "all_give_the_reaction_with_the_elements_one_sign": true}, "bare_at_mid-gap_in_HSE06": [{"charge": "0", "net_spin_moment_mu_B": 0, "atoms": [{"atom": "Si94", "bonds_angstrom": {"O105": 1.653, "Si86": 2.355, "Si85": 2.418, "Si91": 2.518}, "bond_angles_degrees": [102.4, 102.9, 103.7, 106.3, 119.1, 120.2], "iao_charge": 0.57, "iao_charge_in_the_clean_stack": 1.09}, {"atom": "Si91", "bonds_angstrom": {"O102": 1.644, "Si81": 2.374, "Si88": 2.397, "Si94": 2.518}, "bond_angles_degrees": [101.4, 107.3, 107.4, 110.6, 113.6, 116.7], "iao_charge": 0.55, "iao_charge_in_the_clean_stack": 1.08}], "distances_across_the_defect_angstrom": {"Si94–Si91": 2.52}, "new_bonds_angstrom": {"Si91–Si94": 2.52}, "largest_move_of_a_host_atom_angstrom": {"within 5 Å": 0.4, "beyond": 0.16}, "included_correction_for_periodic_images_eV": 0.0}], "passivated_in_HSE06": [{"charge": "+2", "net_spin_moment_mu_B": 0, "atoms": [{"atom": "H290", "bonds_angstrom": {"Si87": 1.629, "Si93": 1.665}, "bond_angles_degrees": [145.6], "iao_charge": -0.16}, {"atom": "H291", "bonds_angstrom": {"Si91": 1.667, "Si94": 1.688}, "bond_angles_degrees": [166.2], "iao_charge": -0.17}, {"atom": "Si94", "bonds_angstrom": {"O105": 1.603, "H291": 1.688, "Si86": 2.332, "Si85": 2.381}, "bond_angles_degrees": [95.5, 97.3, 106.1, 111.6, 113.6, 126.3], "iao_charge": 0.84, "iao_charge_in_the_clean_stack": 1.09}, {"atom": "Si91", "bonds_angstrom": {"O102": 1.601, "H291": 1.667, "Si81": 2.313, "Si88": 2.338}, "bond_angles_degrees": [99.8, 100.5, 104.5, 106.9, 117.2, 123.8], "iao_charge": 0.82, "iao_charge_in_the_clean_stack": 1.08}, {"atom": "Si87", "bonds_angstrom": {"H290": 1.629, "Si78": 2.344, "Si96": 2.353, "Si79": 2.364}, "bond_angles_degrees": [92.6, 107.3, 108.7, 109.3, 112.2, 124.4], "iao_charge": 0.12, "iao_charge_in_the_clean_stack": -0.17}, {"atom": "Si93", "bonds_angstrom": {"O104": 1.587, "O98": 1.604, "H290": 1.665, "Si82": 2.319}, "bond_angles_degrees": [101.9, 102.6, 103.3, 109.9, 111.6, 124.5], "iao_charge": 1.3, "iao_charge_in_the_clean_stack": 1.07}], "distances_across_the_defect_angstrom": {"Si94–Si91": 3.33}, "new_bonds_angstrom": {"Si87–H290": 1.63, "Si91–H291": 1.67, "Si93–H290": 1.66, "Si94–H291": 1.69}, "broken_bonds_angstrom": {"Si87–Si93": 3.15}, "largest_move_of_a_host_atom_angstrom": {"within 5 Å": 0.38, "beyond": 0.18}, "localised_orbitals": [{"eV": 0.63, "spin": "both", "filling": 0.0, "share_on_the_near_atoms": 0.62, "largest_shares": {"Si87": 0.1, "Si91": 0.05, "H290": 0.05, "Si94": 0.05}}, {"eV": 0.93, "spin": "both", "filling": 0.0, "share_on_the_near_atoms": 0.56, "largest_shares": {"Si91": 0.1, "Si94": 0.08, "H291": 0.07, "Si85": 0.04}}], "included_correction_for_periodic_images_eV": -0.24}, {"charge": "+1", "net_spin_moment_mu_B": 1, "atoms": [{"atom": "H290", "bonds_angstrom": {"Si93": 1.474}, "iao_charge": -0.17}, {"atom": "H291", "bonds_angstrom": {"Si91": 1.681, "Si94": 1.7}, "bond_angles_degrees": [165.9], "iao_charge": -0.17}, {"atom": "Si94", "bonds_angstrom": {"O105": 1.613, "H291": 1.7, "Si86": 2.339, "Si85": 2.375}, "bond_angles_degrees": [95.7, 96.4, 106.4, 111.3, 115.3, 124.9], "iao_charge": 0.83, "iao_charge_in_the_clean_stack": 1.09}, {"atom": "Si91", "bonds_angstrom": {"O102": 1.61, "H291": 1.681, "Si81": 2.329, "Si88": 2.354}, "bond_angles_degrees": [99.0, 101.4, 104.0, 107.3, 116.2, 124.6], "iao_charge": 0.8, "iao_charge_in_the_clean_stack": 1.08}, {"atom": "Si87", "bonds_angstrom": {"Si78": 2.313, "Si79": 2.33, "Si96": 2.337}, "bond_angles_degrees": [106.3, 114.0, 122.4], "iao_charge": -0.14, "iao_charge_in_the_clean_stack": -0.17}, {"atom": "Si93", "bonds_angstrom": {"H290": 1.474, "O104": 1.614, "O98": 1.628, "Si82": 2.37}, "bond_angles_degrees": [101.0, 105.4, 105.9, 109.0, 116.7, 117.1], "iao_charge": 1.16, "iao_charge_in_the_clean_stack": 1.07}], "distances_across_the_defect_angstrom": {"Si94–Si91": 3.36}, "new_bonds_angstrom": {"Si91–H291": 1.68, "Si93–H290": 1.47, "Si94–H291": 1.7}, "broken_bonds_angstrom": {"Si87–Si93": 3.21}, "largest_move_of_a_host_atom_angstrom": {"within 5 Å": 0.95, "beyond": 0.29}, "hirshfeld_spins": {"Si87": 0.47}, "hyperfine_couplings_MHz": [{"atom": "Si87", "isotope": "Si-29", "isotropic": -196.9, "principal_values": [-330.8, -130.6, -129.3]}, {"atom": "Si93", "isotope": "Si-29", "isotropic": -93.0, "principal_values": [-96.9, -92.2, -89.9]}, {"atom": "H290", "isotope": "H-1", "isotropic": 37.0, "principal_values": [30.4, 33.8, 46.6]}, {"atom": "Si71", "isotope": "Si-29", "isotropic": -27.7, "principal_values": [-38.7, -22.7, -21.8]}], "localised_orbitals": [{"eV": 0.95, "spin": "down", "filling": 0.0, "share_on_the_near_atoms": 0.58, "largest_shares": {"Si87": 0.23, "Si91": 0.04, "Si88": 0.04, "Si78": 0.04}}, {"eV": 1.09, "spin": "up", "filling": 0.0, "share_on_the_near_atoms": 0.57, "largest_shares": {"Si91": 0.12, "Si94": 0.11, "H291": 0.1, "Si81": 0.04}}, {"eV": 1.17, "spin": "down", "filling": 0.0, "share_on_the_near_atoms": 0.58, "largest_shares": {"Si87": 0.12, "Si91": 0.1, "Si94": 0.08, "H291": 0.07}}], "included_correction_for_periodic_images_eV": -0.05}, {"charge": "0", "net_spin_moment_mu_B": 0, "atoms": [{"atom": "H290", "bonds_angstrom": {"Si94": 1.496}, "iao_charge": -0.16}, {"atom": "H291", "bonds_angstrom": {"Si91": 1.491}, "iao_charge": -0.14}, {"atom": "Si94", "bonds_angstrom": {"H290": 1.496, "O105": 1.65, "Si86": 2.328, "Si85": 2.381}, "bond_angles_degrees": [96.7, 101.9, 104.0, 108.4, 112.2, 128.8], "iao_charge": 0.69, "iao_charge_in_the_clean_stack": 1.09}, {"atom": "Si91", "bonds_angstrom": {"H291": 1.491, "O102": 1.626, "Si81": 2.329, "Si88": 2.355}, "bond_angles_degrees": [103.3, 104.3, 105.5, 105.8, 115.4, 121.1], "iao_charge": 0.7, "iao_charge_in_the_clean_stack": 1.08}], "distances_across_the_defect_angstrom": {"Si94–Si91": 3.94}, "new_bonds_angstrom": {"Si91–H291": 1.49, "Si94–H290": 1.5}, "largest_move_of_a_host_atom_angstrom": {"within 5 Å": 0.8, "beyond": 0.08}, "included_correction_for_periodic_images_eV": 0.0, "near_atoms_angstrom": {"Si94": [-0.73, -0.85, -0.16], "H291": [0.96, 0.95, -0.03], "O105": [-0.32, -0.89, 1.44], "Si85": [-1.8, 0.88, -1.39], "Si86": [0.93, -1.79, -1.51], "H290": [-1.83, -1.86, -0.28], "Si91": [2.01, 1.99, -0.26], "Si146": [-0.9, -1.48, 2.84], "Si80": [-0.47, 2.34, -2.7], "Si73": [2.35, -0.42, -2.77], "O102": [2.62, 2.32, 1.21], "O229": [-2.45, -0.93, 2.93], "Si88": [0.82, 3.75, -1.27], "Si81": [3.74, 0.91, -1.38], "Si77": [-3.09, -0.46, -2.86], "Si78": [-0.51, -3.15, -2.79], "O104": [-3.58, -2.64, 1.41], "Si196": [-3.91, -1.32, 2.29], "Si87": [-1.9, -4.4, -1.3], "Si93": [-3.71, -3.36, -0.06], "Si82": [-4.56, -1.73, -1.53]}}], "hydrogen's_vibrations_in_r²SCAN": {"charge": "0", "stretches_with_only_that_bond's_atoms_moving_per_cm": [{"bond": "Si91–H291", "length_angstrom": 1.489, "with_H": {"harmonic": 2154, "anharmonic_fundamental": 2074}, "with_D": {"harmonic": 1550, "anharmonic_fundamental": 1508}}], "harmonic_modes_of_its_H_with_all_other_atoms_held_per_cm": [617, 646, 764, 828, 2102, 2125], "their_zero_point_energy_eV": {"H": 0.439, "D": 0.311}}, "higher_forms_with_the_passivant": {"charge +2": {"r²SCAN": [{"eV_higher": 1.03, "net_spin_moment_mu_B": 0, "new_bonds_angstrom": {"Si94–H291": 1.59, "O105–H290": 0.98}}, {"eV_higher": 1.7, "net_spin_moment_mu_B": 0, "new_bonds_angstrom": {"Si91–Si94": 2.49, "O102–H290": 0.98, "O105–H291": 0.98, "O171–Hf250": 2.57}, "broken_bonds_angstrom": {"O179–Hf250": 2.86}}]}, "charge +1": {"r²SCAN": [{"eV_higher": 0.86, "net_spin_moment_mu_B": 1, "new_bonds_angstrom": {"Si91–H291": 1.6, "Si94–H291": 1.73, "O105–H290": 0.98}}]}, "charge 0": {"r²SCAN": [{"eV_higher": 0.38, "net_spin_moment_mu_B": 0, "new_bonds_angstrom": {"Si91–H291": 1.49, "Si94–H290": 1.48, "Hf161–O186": 2.62}}, {"eV_higher": 1.8, "net_spin_moment_mu_B": 0, "new_bonds_angstrom": {"Si91–H291": 1.68, "Si93–H290": 1.47, "Si94–H291": 1.72}}, {"eV_higher": 2.38, "net_spin_moment_mu_B": 0, "new_bonds_angstrom": {"Si91–H291": 1.54, "Si94–H291": 1.74, "O105–H290": 0.97, "Hf161–O186": 2.42, "O173–Hf231": 2.73}, "broken_bonds_angstrom": {"Si94–O105": 2.36, "Hf125–O174": 2.88, "Hf172–O207": 2.85, "O186–Hf237": 2.92}}]}}, "run_times": ["r²SCAN relaxation in our DFT code, 31 runs (289 to 290 atoms): 173 to 1,323 s each on 16 vCPUs (AMD EPYC, Intel Xeon, Intel Xeon 6975P-C, Intel Xeon Platinum 8488C).", "search of the defect's forms with the learned potential PET-MAD, 7 runs (288 to 290 atoms): 206 to 560 s each on 16 vCPUs (AMD EPYC, Intel Xeon).", "r²SCAN single point with a search for lower states in our DFT code, 4 runs (289 to 290 atoms): 187 to 353 s each on 32 vCPUs (AMD EPYC, Intel Xeon).", "r²SCAN rough single points on the proposed forms in our DFT code, 9 runs (288 to 290 atoms): 117 to 551 s each on 16 vCPUs (AMD EPYC, AMD EPYC 9755, Intel Xeon, Intel Xeon 6975P-C).", "r²SCAN relaxation in our DFT code, 35 runs (288 to 290 atoms): 14 to 35 s each on one H100.", "relaxations with a learned potential, and not DFT, 19 runs (288 to 290 atoms): 6 to 52 s each on one shared H100.", "r²SCAN single point with a search for lower states in our DFT code, 6 runs (288 to 290 atoms): 19 to 58 s each on one H100.", "HSE06 relaxation in our DFT code, 5 runs (289 to 290 atoms): 627 to 1,210 s each on 32 vCPUs (AMD EPYC, Intel Xeon).", "HSE06 single point with a search for lower states in our DFT code (289 atoms): 73 s on one H200.", "HSE06 relaxation in our DFT code, 5 runs (288 to 290 atoms): 25 to 76 s each on one H100.", "HSE06 single point with a search for lower states in our DFT code, 4 runs (288 to 290 atoms): 65 to 77 s each on one H100.", "HISS single point with a search for lower states in our DFT code, 4 runs (288 to 290 atoms): 83 to 98 s each on one H100.", "HISS single point with a search for lower states in our DFT code (289 atoms): 122 s on one H200.", "TASK single point with a search for lower states in our DFT code, 4 runs (288 to 290 atoms): 20 to 21 s each on one H100.", "TASK single point with a search for lower states in our DFT code (289 atoms): 224 s on 32 vCPUs (AMD EPYC).", "r²SCAN displacements of hydrogen in our DFT code (290 atoms): 1,790 s on 16 vCPUs (AMD EPYC 9755).", "HSE06 single point with a search for lower states in our DFT code, 3 runs (290 atoms): 3,099 to 5,285 s each on 60 vCPUs (Intel Xeon)."]}